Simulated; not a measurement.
{"series": "CCHCH2CHCCH2CH2CO* → CCHCH2CHCCHCH2CO* + H*, on the clean faces of conductors", "what_changes": "the face", "about": "These values are gathered from the members' own records, and the series may have further members that aren't given here. A pair of members is compared in the methods that have both. The methods disagree on it if two put it in opposite orders, each by more than any stated margin, and it's otherwise too close to tell if one is within that margin. Signs are counted likewise. A percentage is null where the mean size is within the margin. Agreement between methods doesn't show that they're right.", "quantities": [{"quantity": "the reaction's energy, in eV", "methods_and_checks": ["Plane-wave PAW DFT. rev-vdW-DF2 made the structures and vibrations, from starts that learned potentials proposed, and r²SCAN+rVV10, optB88-vdW and RPBE are single points on those structures. optB88-vdW is close kin to rev-vdW-DF2, so their agreement shows little, and RPBE has no dispersion, so it binds large fragments too weakly. A star marks what is adsorbed. Each fragment is alone in its cell on a clean face, where a film that grows is crowded and rough. Energies are electronic, with no zero-point energy unless they say so. Against 9 binding energies of H, O and small molecules on Ru, Rh and Ir, derived from measurements, the mean absolute error was 0.33 eV (29% of the mean size) in rev-vdW-DF2, 0.49 (43%) in r²SCAN+rVV10, 0.33 (29%) in optB88-vdW and 0.29 (25%) in RPBE. In rev-vdW-DF2, all of them were too strong. RPBE's error is mostly that of NH₃ and two alkanes, which it binds too weakly or not at all. In rev-vdW-DF2, 7 differences between them of over 0.2 eV (0.61 on average) were 25% off, and 100% had the right sign. So rev-vdW-DF2 missed our pass mark (0.2 eV and 25%, with differences under 50% off and 85% right in sign). Trends between faces are barely tested. No measured case had a halogen, a precursor or a large ligand, or was on Mo or a compound."], "members": [{"member": "Ir(111)", "rev-vdW-DF2": -0.05, "r²SCAN+rVV10": -0.16, "optB88-vdW": 0.01, "RPBE": 0.04}, {"member": "Pt(111)", "rev-vdW-DF2": 0.01, "r²SCAN+rVV10": -0.12, "optB88-vdW": 0.14, "RPBE": 0.16}], "agreement": {"margin": 0.05, "all methods but RPBE": {"on_each_member's_sign": {"agree": 0, "disagree": 1, "too_close_to_tell": 1}, "on_each_pair's_order": {"agree": 0, "disagree": 0, "too_close_to_tell": 1}}, "all methods": {"on_each_member's_sign": {"agree": 0, "disagree": 1, "too_close_to_tell": 1}, "on_each_pair's_order": {"agree": 0, "disagree": 0, "too_close_to_tell": 1}}, "r²SCAN+rVV10 against rev-vdW-DF2": {"on_each_member's_sign": {"agree": 0, "disagree": 0, "too_close_to_tell": 2}, "on_each_pair's_order": {"agree": 0, "disagree": 0, "too_close_to_tell": 1}, "mean_difference": -0.12, "mean_absolute_difference_as_percent_of_the_mean_size": null, "mean_absolute_difference_in_changes_between_members_as_percent_of_their_mean_size": 33.3}, "optB88-vdW against rev-vdW-DF2": {"on_each_member's_sign": {"agree": 0, "disagree": 0, "too_close_to_tell": 2}, "on_each_pair's_order": {"agree": 1, "disagree": 0}, "mean_difference": 0.095, "mean_absolute_difference_as_percent_of_the_mean_size": null, "mean_absolute_difference_in_changes_between_members_as_percent_of_their_mean_size": 116.7}, "RPBE against rev-vdW-DF2": {"on_each_member's_sign": {"agree": 0, "disagree": 0, "too_close_to_tell": 2}, "on_each_pair's_order": {"agree": 1, "disagree": 0}, "mean_difference": 0.12, "mean_absolute_difference_as_percent_of_the_mean_size": null, "mean_absolute_difference_in_changes_between_members_as_percent_of_their_mean_size": 100.0}}}, {"quantity": "the barrier, as the rise from the reactants to the highest of them, the top and the products, in eV", "methods_and_checks": ["Plane-wave PAW DFT. rev-vdW-DF2 made the structures and vibrations, from starts that learned potentials proposed, and r²SCAN+rVV10, optB88-vdW and RPBE are single points on those structures. optB88-vdW is close kin to rev-vdW-DF2, so their agreement shows little, and RPBE has no dispersion, so it binds large fragments too weakly. A star marks what is adsorbed. Each fragment is alone in its cell on a clean face, where a film that grows is crowded and rough. Energies are electronic, with no zero-point energy unless they say so. Against 15 barriers of small molecules on Ru, Rh, Ir and NiAl, derived from measurements (three are those of functionals that match molecular beams, one of them RPBE), the mean absolute error was 0.41 eV (46% of the mean size) in rev-vdW-DF2, 0.50 (55%) in r²SCAN+rVV10, 0.35 (39%) in optB88-vdW and 0.16 (18%) in RPBE. On average rev-vdW-DF2 put the 7 from the gas 0.56 eV (77%) too low, the 5 splittings on the surface 0.29 eV (31%) too low and the 3 recombinations 0.28 eV (22%) too high. In rev-vdW-DF2, 29 differences between them of over 0.2 eV (0.87 on average) were 58% off, and 86% had the right sign. So rev-vdW-DF2 missed our pass mark (0.2 eV and 25%, with differences under 50% off and 85% right in sign). RPBE met it. Trends between faces are barely tested. No measured case had a halogen, a precursor or a large ligand, or was on Mo or a silicide."], "members": [{"member": "Ir(111)", "rev-vdW-DF2": 0.97, "r²SCAN+rVV10": 0.99, "optB88-vdW": 1.07, "RPBE": 1.08}, {"member": "Pt(111)", "rev-vdW-DF2": 1.01, "r²SCAN+rVV10": 0.96, "optB88-vdW": 1.14, "RPBE": 1.14}], "agreement": {"margin": 0.05, "all methods but RPBE": {"on_each_member's_sign": {"agree": 2, "disagree": 0}, "on_each_pair's_order": {"agree": 0, "disagree": 0, "too_close_to_tell": 1}}, "all methods": {"on_each_member's_sign": {"agree": 2, "disagree": 0}, "on_each_pair's_order": {"agree": 0, "disagree": 0, "too_close_to_tell": 1}}, "r²SCAN+rVV10 against rev-vdW-DF2": {"on_each_member's_sign": {"agree": 2, "disagree": 0}, "on_each_pair's_order": {"agree": 0, "disagree": 0, "too_close_to_tell": 1}, "mean_difference": -0.015, "mean_absolute_difference_as_percent_of_the_mean_size": 3.5, "mean_absolute_difference_in_changes_between_members_as_percent_of_their_mean_size": null}, "optB88-vdW against rev-vdW-DF2": {"on_each_member's_sign": {"agree": 2, "disagree": 0}, "on_each_pair's_order": {"agree": 0, "disagree": 0, "too_close_to_tell": 1}, "mean_difference": 0.115, "mean_absolute_difference_as_percent_of_the_mean_size": 11.6, "mean_absolute_difference_in_changes_between_members_as_percent_of_their_mean_size": null}, "RPBE against rev-vdW-DF2": {"on_each_member's_sign": {"agree": 2, "disagree": 0}, "on_each_pair's_order": {"agree": 0, "disagree": 0, "too_close_to_tell": 1}, "mean_difference": 0.12, "mean_absolute_difference_as_percent_of_the_mean_size": 12.1, "mean_absolute_difference_in_changes_between_members_as_percent_of_their_mean_size": null}}}]}